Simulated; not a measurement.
{"formula": "Ga3AlO6", "space_group": "P-1", "property": "point defect", "of": {"defect": "interstitial Ga"}, "method": {"name": "HSE06 supercell at one k-point, with the atoms held where r²SCAN left them after a search in PBEsol, and corrected for its size", "program": "VASP 6.6.1, with our DFT code for the band gap and the permittivities, and pydefect 0.10.1 for the correction", "known_error": "This sort of defect wasn't checked systematically, but donors' levels deeper than 0.1 eV were 0.3 eV from measured ones on average, and anion vacancies' 0.5 eV."}, "notes": ["Charges from +3 to +1 were calculated, in a supercell of 100 atoms whose images lie 10.4 Å apart. There, at one mean-value k-point, away from Γ, VASP relaxed nine defect structures with PBEsol, and then, with r²SCAN, the best at each charge that the defect held. A relaxation stops, often at its first step in the second functional, once it is predicted to gain under 4 meV more in the first or 8 meV in the second, and that gain is counted. One that runs out of steps may have up to 50 meV left. The size correction (after Kumagai and Oba) uses a static permittivity of 9.2 to 11.9 by axis.", "Each charge's spin was chosen in PBEsol, at a k-point that splits degenerate levels, so a higher one may be the true one. Only its likeliest places were calculated, so a lower one may have been missed. Only the nearest neighbours are listed, so longer bonds may be left out.", "The remaining notes are on the crystal's structure and ground state.", "The gap in r²SCAN is typically 20 to 30% too narrow, by our tests."], "caution": "Some of these results are doubtful; see the notes after them.", "structure": {"cell": {"a": 6.001, "b": 6.244, "c": 6.498, "alpha": 71.31, "beta": 62.51, "gamma": 76.06}, "sites": [["Ga", "2i", 0.0764, 0.3186, 0.1892], ["Ga", "2i", 0.1054, 0.1787, 0.7049], ["Ga", "2i", 0.401, 0.8149, 0.2957], ["Al", "2i", 0.4206, 0.6808, 0.8207], ["O", "2i", 0.0618, 0.6551, 0.0613], ["O", "2i", 0.1294, 0.9929, 0.248], ["O", "2i", 0.2335, 0.3286, 0.3884], ["O", "2i", 0.2851, 0.6709, 0.6145], ["O", "2i", 0.3706, 0.998, 0.7633], ["O", "2i", 0.4497, 0.352, 0.9365]], "relaxed_in": "r²SCAN", "starting_structure": "an ordered model of a disordered alloy, made by putting other elements into a structure from the Materials Project or the Crystallography Open Database and relaxing it with the learned potential PET-OMat"}, "values": {"host_band_gap_eV": 4.63, "stable_charges": [3, 2, 1, 0], "further_charges_may_be_stable": true, "transition_levels": [{"charges": "+3/+2", "above_valence_band_eV": 3.63, "below_conduction_band_eV": 1.0}, {"charges": "+2/+1", "above_valence_band_eV": 3.64, "below_conduction_band_eV": 0.99}, {"charges": "+1/0", "above_valence_band_eV": 4.59, "below_conduction_band_eV": 0.04, "kind": "shallow donor"}]}, "ground_state": {"method": "r²SCAN", "program": "our DFT code", "energy_above_hull_meV_per_atom": 3, "magnetic_order": "none"}, "notes_on_the_results": {"notes": ["VASP then ran HSE06 on three of the defect's structures and on the perfect cell, with the atoms held. Those are the states that were stable in r²SCAN or might become so, and the hybrid hasn't tested any other charge. The valence-band top is the perfect cell's highest level, moved by r²SCAN's step from its k-point to the true top, and the gap of 4.6 eV is HSE06's by our DFT code.", "As the Fermi level rises through the gap, the defect's charge goes from +3 to +2, then +1, then 0. (+3/+2) lies 3.63 eV above the valence-band top and 1.00 eV below the conduction-band bottom. (+2/+1) lies 3.64 eV above the valence-band top and 0.99 eV below the conduction-band bottom. (+1/0) is shallow: no supercell had that charge, and a hydrogen-like model with a calculated band mass of 0.31 free-electron masses binds it by roughly 0.039 eV. No negative state was found to be stable in the gap.", "Counting from the valence-band top, the study from r²SCAN's energies, in the same gap, has (+3/+2) at 3.22 eV; (+2/+1) unsettled at 3.94 eV; (+1/0) shallow, about 0.039 eV from the conduction-band bottom by a hydrogen-like model. That study's energy at a charge of +2 isn't plain r²SCAN's, whose self-interaction tends to spread a carrier. The trapped electron's energy is taken from its orbital, as calculated in the same structure without that carrier. Not all of that study's levels are settled.", "At a charge of +3, it has 4 O at 1.80 to 2.00 Å, and one Ga atom has moved 1.6 Å away from it. At a charge of +2, with one unpaired electron and 38% of the atoms' spin on one Ga, it has 3 O at 1.84 to 1.90 Å, and one Ga atom has moved 1.4 Å away from it. At a charge of +1, it has 3 O at 1.81 to 2.10 Å, and one Ga atom has moved 1.4 Å away from it.", "With self-interaction taken out, the study in r²SCAN traps an electron 1.41 eV from the conduction-band bottom, at a charge of +2. Methods can differ by half an eV or more on such a carrier, even on one structure.", "No run was made at a charge of 0, so a deeper state there isn't ruled out. No run was made at a negative charge, since the search stops where PBEsol shows no level of the defect's own for more electrons, so such a state isn't ruled out.", "A shallow level's depth isn't the hybrid's own, since the model takes its mass and permittivity from the study in r²SCAN. The charge +2 is stable by only 0.01 eV, which is within this method's error, so it may not be stable at all. HSE06 often makes so wide a gap too narrow, by a few tenths of an eV or, in the widest, by over 2 eV, so levels may lie further from one edge or both than is given, and one just inside the true gap may be missed."]}, "run_times": {"this_property": ["Our DFT code, r²SCAN single point (20 atoms, 48 k-points): 13 s on 4 vCPUs (AMD EPYC).", "Our DFT code, HSE06 single point with band energies (20 atoms, 3×3×3 k-mesh, bands at 2 k-points): 47 s on 16 vCPUs (AMD EPYC).", "Our DFT code, r²SCAN single point with band energies (20 atoms, 100 k-points, bands at 4 k-points): 10 s on 16 vCPUs (AMD EPYC).", "Our DFT code, r²SCAN DFPT Γ-point phonons, permittivity and Born charges with their ground state (20 atoms, 48 k-points, further k-points of its own for the field's response): 53 s on 16 vCPUs (AMD EPYC).", "pydefect, finite-size charge corrections, 20 runs: 2 to 9 s each on 4 vCPUs, summing to 65 s.", "Its runs, timed or not, include those on the perfect crystal, and the semilocal search for the defect's structures."]}}